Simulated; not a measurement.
{"formula": "AlTi4N3", "space_group": "P6_3/mmc", "property": "a first look at the phonon spectrum and its stability", "method": {"name": "harmonic phonons in a learned potential, starting from the crystal as relaxed in r²SCAN", "program": "the learned potential PET-OMat", "settings": {"potential": "PET-OMat"}, "run_in": "PET-OMat", "by_quantity": ["standard entropy: PET-OMat, harmonic, on a structure that the potential relaxed and DFT didn't, at 298 K", "heat capacity: PET-OMat, harmonic, at constant volume, on a structure that the potential relaxed and DFT didn't, at 298 K", "highest phonon at Γ without LO–TO splitting: PET-OMat, harmonic, on a structure that the potential relaxed and DFT didn't"], "in_general": "The potential, and not DFT, relaxes the crystal. Force constants come from moving each atom in a supercell. A potential has no electric fields or spins, so the LO–TO splitting is missing. In PET-MAD, 14 of 217 non-magnetic crystals known at room temperature have imaginary modes, and nine in ten of the stable ones' entropies lie within 8% of measured ones (CRC Handbook; Robie and Hemingway, 1995). The potential gives the forces, and no DFT is run. Our own scripts relax the crystal, and find the force constants and frequencies at the calculated wavevectors. phonopy interpolates, and the scripts sum over its modes."}, "notes": ["Dispersion: every mode's frequency in cm⁻¹ along three lines from Γ, in the reciprocal axes of the conventional cell, up to the wave that doubles the primitive cell. A point with * is interpolated."], "values": {"has_no_imaginary_phonon_by_a_learned_potential": true, "lowest_optical_phonon_at_Γ_(negative_if_imaginary)_by_a_learned_potential_in_cm⁻¹": 66, "highest_phonon_at_Γ_without_the_LO_shift_by_a_learned_potential_in_cm⁻¹": 573, "lowest_phonon_among_the_waves_that_double_the_cell_(negative_if_imaginary)_by_a_learned_potential_in_cm⁻¹": 38, "most_imaginary_phonon_(negative_or_0_if_there_is_none)_by_a_learned_potential_in_cm⁻¹": 0, "top_of_the_phonon_spectrum_by_a_learned_potential_in_cm⁻¹": 592, "mean_phonon_frequency_by_a_learned_potential_in_cm⁻¹": 356, "ratio_of_the_lowest_phonon_gap's_upper_edge_to_its_lower_(1_if_there_is_no_gap)_by_a_learned_potential": 1.28, "zero-point_energy_by_a_learned_potential_in_meV_per_atom": 66.2, "vibrational_entropy_at_298_K_by_a_learned_potential_in_J/(K·mol_of_atoms)": 17.1, "harmonic_heat_capacity_at_298_K_by_a_learned_potential_in_J/(K·mol_of_atoms)": 19.3}, "structure": {"cell": {"a": 2.98, "c": 23.405}, "sites": [["Al", "2c", "1/3", "2/3", 0.25], ["Ti", "4e", 0, 0, 0.1544], ["Ti", "4f", "1/3", "2/3", 0.0539], ["N", "2a", 0, 0, 0], ["N", "4f", "1/3", "2/3", 0.6052]], "relaxed_in": "r²SCAN", "starting_structure": "a measured one from the Crystallography Open Database"}, "notes_on_the_results": {"notes": ["Harmonic phonons in the learned potential PET-OMat, which learned PBE, from moving each atom in a supercell at least 10 Å across. The potential itself relaxed the crystal, to 11.43 Å³ per atom, and every value here is for that structure, which DFT didn't relax.", "Stability: no mode is imaginary at the wavevectors that were calculated, and the interpolation finds none between them, though it can miss a weak instability to a uniform strain.", "At Γ the optical modes are at 66 (×2), 89 (×2), 100, 129 (×2), 143, 160 (×2), 180 (×2), 202 (×2), 208, 210 (×2), 216 (×2), 218 (×2), 263, 317, 320, 356, 365, 372, 480 (×4), 515, 516, 523, 524, 561, 562, 572 (×2), 573 (×2), 573 (×2) and 573 (×2) cm⁻¹. The whole spectrum's top is 592 cm⁻¹.", "On the zone's boundary, where a wave doubles the cell, the lowest mode at each point is 38 cm⁻¹ at A, 160 cm⁻¹ at M and 160 cm⁻¹ at L. The softest has 75% of its kinetic energy on Ti and 16% on N, and moves the atoms mostly perpendicular to c.", "Branches, with each element's share of their kinetic energy: 30 from 0 to 372 cm⁻¹ (76% Ti, 20% Al); 18 from 476 to 592 cm⁻¹ (94% N). The gap between them is 104 cm⁻¹ wide, and the frequency of its upper edge is 1.28 times that of its lower edge.", "The mean frequency is 356 cm⁻¹. By element it is 236 for Al, 262 for Ti and 522 for N. At 298 K the root-mean-square displacement along one axis, averaged over all directions, is 0.082 Å for Al, 0.058 Å for Ti and 0.060 Å for N.", "The zero-point energy is 66.2 meV per atom, and the vibrational free energy, with it, is 45 meV per atom at 298 K, −34 at 600 K and −195 at 1000 K. At 298 K the entropy is 17.1 and the heat capacity at constant volume 19.3 J/(K·mol of atoms), which is 77% of 3R. These leave out anharmonicity, thermal expansion and any part of the electrons or spins.", "Along (ζ, 0, 0), ζ = 0: 0 (×3), 66 (×2), 89 (×2), 100, 129 (×2), 143, 160 (×2), 180 (×2), 202 (×2), 208, 210 (×2), 216 (×2), 218 (×2), 263, 317, 320, 356, 365, 372, 480 (×4), 515, 516, 523, 524, 561, 562, 572 (×2), 573 (×2), 573 (×2), 573 (×2); ζ = 1/4*: 141, 145, 148, 154, 164, 168, 178, 179, 183, 198, 209, 214, 221, 221, 224, 226, 230, 240, 243 (×2), 255, 262, 272, 281, 301, 314, 316, 323, 348, 350, 477 (×2), 499, 499, 515, 515, 532, 532, 538 (×2), 570, 570, 571, 571, 571, 572, 574, 575; ζ = 1/2: 160, 160, 201, 205, 212, 216, 217, 221, 235, 238, 245, 247, 250, 252, 253, 256, 259, 262, 269, 277, 294, 299, 306, 307, 309, 318, 319, 337, 347, 354, 488 (×2), 514, 514, 519, 520, 524, 525, 542, 542, 568, 569, 569, 570, 585, 586, 592, 592.", "Along (ζ, ζ, 0), ζ = 0: as above; ζ = 1/3: 175, 176, 208 (×2), 209 (×2), 240 (×2), 241, 248, 251 (×3), 257, 260 (×2), 275 (×2), 289 (×2), 294, 297, 309, 312, 312 (×2), 317 (×2), 337 (×2), 507 (×4), 514, 514, 527 (×2), 528 (×2), 578 (×4), 585, 586, 586, 587; ζ = 1/2: 160, 160, 201, 205, 212, 216, 217, 221, 235, 238, 245, 247, 250, 252, 253, 256, 259, 262, 269, 277, 294, 299, 306, 307, 309, 318, 319, 337, 347, 354, 488 (×2), 514, 514, 519, 520, 524, 525, 542, 542, 568, 569, 569, 570, 585, 586, 592, 592.", "Along (0, 0, ζ), ζ = 0: as above; ζ = 1/4*: 19 (×2), 30, 56 (×2), 86, 98 (×2), 123 (×2), 157, 164 (×2), 177 (×2), 199, 203 (×2), 209 (×2), 217 (×2), 218 (×2), 271, 303, 332, 352, 367, 372, 480 (×4), 515, 516, 523, 524, 562, 562, 572 (×2), 573 (×2), 573 (×2), 573 (×2); ζ = 1/2: 38 (×4), 59 (×2), 112 (×4), 171 (×4), 179 (×2), 206 (×4), 217 (×4), 287 (×2), 343 (×2), 370 (×2), 480 (×4), 515 (×2), 524 (×2), 562 (×2), 572 (×4), 573 (×4)."]}, "run_times": {"this_calculation": ["The learned potential PET-OMat, relaxation, and finite-displacement phonons in a supercell (384 atoms, 96 displacements): 77 s on 4 vCPUs (Intel Xeon).", "phonopy, phonon spectrum and thermal properties from given force constants (16 atoms): 2 s on 4 vCPUs (AMD EPYC).", "phonopy, phonon dispersion from given force constants (16 atoms): 2 s on 4 vCPUs (AMD EPYC).", "Together these used 5.4 vCPU-minutes."]}}